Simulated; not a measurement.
{"formula": "CaPdZn2Si", "space_group": "Imm2", "property": "Bader charges", "method": {"name": "r²SCAN, with Bader's analysis of the density", "program": "our DFT code", "known_error": "In our tests on over 100 crystals, our DFT code's and VASP's mean charges of an element differed by 0.01 e in the median, and by about 0.3 e at most, in perchlorates, where our DFT code's match a calculation with all the electrons."}, "notes": ["Sites are numbered by element in the order of the structure's list, and are given only where an element's atoms differ by 0.05 e or more.", "A Bader charge is not an oxidation state: in a salt it's usually smaller, and in an alloy it also counts how the atoms share the space.", "Our own script averages the atoms' charges, and gives any maximum of the density on a bond between two like atoms of a non-metal or metalloid to those atoms.", "Electrons between the atoms, as in an electride, count as an atom's unless the density has a maximum there."], "values": {"mean_charges_e": {"Ca": 1.42, "Pd": -0.9, "Zn": -0.11, "Si": -0.3}, "charges_of_unlike_sites_e": {"Zn1": -0.2, "Zn2": -0.02}, "mean_basin_volumes_Å3": {"Ca": 13.8, "Pd": 22.1, "Zn": 17.1, "Si": 19.6}}, "structure": {"cell": {"a": 4.16, "b": 4.18, "c": 10.331}, "sites": [["Ca", "2a", 0, 0, 0], ["Pd", "2b", 0, 0.5, 0.2627], ["Zn", "2a", 0, 0, 0.6149], ["Zn", "2b", 0, 0.5, 0.753], ["Si", "2a", 0, 0, 0.38]], "relaxed_in": "r²SCAN", "starting_structure": "a calculated one from the Alexandria database"}, "ground_state": {"method": "r²SCAN", "program": "our DFT code", "energy_above_hull_meV_per_atom": 60, "magnetic_order": "none"}, "run_times": {"this_property": ["Our DFT code, r²SCAN single point with Bader charges (5 atoms, 960 k-points): 24 s on 4 vCPUs (AMD EPYC)."]}}